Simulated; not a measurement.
{"formula": "Li3Ir2Ga3", "space_group": "R3m", "property": "relaxed structure and formation energy", "method": {"name": "r²SCAN", "program": "our DFT code", "known_error": "On alloys and other crystals with few anions or none in our tests, it missed measured formation enthalpies by 0.05 eV per atom and volumes by 1.5% on average. Its competing phases and elements may have used any of our builds. Put on one zero, their energies agreed within 0.13 meV per atom in nine of ten, but about one magnetic run in fifty ended in another state."}, "notes": ["A learned potential took the relaxation's first steps, and DFT finished it. No distortion of lower symmetry was looked for, except any that an order of spins or orbitals brings, so the crystal may be unstable against one.", "The values with spin–orbit coupling rest on a further run, with no atom moved. All the others leave it out. In our tests on six compounds, our DFT code and VASP differed by 0.01 eV per atom on average in the coupling's effect on the formation energy.", "The hull is built from a list of measured and predicted phases of these elements, in the same method. Most of those were relaxed by a learned potential and then loosely by DFT, which in a few left the potential's cell as it was.", "In our tests the cohesive energies of 22 transition metals missed by 0.4 eV per atom on average, and a compound carries its elements' errors in proportion.", "The states at the Fermi level are averaged over about 0.1 eV.", "A label such as Li1 counts that element's sites, in the structure's order.", "The formation energy is relative to bcc Li, fcc Ir and α-Ga.", "Our list of phases has no other structure of this formula, so none was compared."], "structure": {"cell": {"a": 4.236, "c": 20.843}, "sites": [["Li", "3a", 0, 0, 0], ["Li", "3a", 0, 0, 0.128], ["Li", "3a", 0, 0, 0.4993], ["Ir", "3a", 0, 0, 0.2544], ["Ir", "3a", 0, 0, 0.7455], ["Ga", "3a", 0, 0, 0.3795], ["Ga", "3a", 0, 0, 0.6224], ["Ga", "3a", 0, 0, 0.8697]], "relaxed_in": "r²SCAN", "before_relaxation": {"source": "a guess, made by putting other elements into another crystal's structure, and relaxing or resizing it with learned potentials", "space_group": "R3m", "cell": {"a": 4.245, "c": 20.848}, "sites": [["Li", "3a", 0, 0, 0], ["Li", "3a", 0, 0, 0.1273], ["Li", "3a", 0, 0, 0.5006], ["Ir", "3a", 0, 0, 0.2543], ["Ir", "3a", 0, 0, 0.7462], ["Ga", "3a", 0, 0, 0.3796], ["Ga", "3a", 0, 0, 0.624], ["Ga", "3a", 0, 0, 0.8706]]}}, "values": {"formation_energy_eV_per_atom": -0.532, "energy_above_hull_meV_per_atom": 0, "cohesive_energy_eV_per_atom": 3.97, "band_gap_eV": 0.0, "states_at_fermi_level_per_eV_per_atom": 0.3, "unenhanced_sommerfeld_coefficient_mJ_per_K2_per_mol_of_atoms": 0.7, "density_g_per_cm3": 9.45, "volume_Å3_per_atom": 13.5, "magnetic_order": "none", "formation_energy_with_spin_orbit_eV_per_atom": -0.522, "band_gap_with_spin_orbit_eV": 0.0, "states_at_fermi_level_with_spin_orbit_per_eV_per_atom": 0.3, "dimensions_of_bonding": 3, "is_polar": true, "nearest_neighbours_Å": {"Li–Ga": 2.5, "Ir–Ga": 2.54, "Li–Li": 2.57}, "neighbours": {"Li1": "7 Ga (3 at 2.61, 3 at 2.63 and 1 at 2.72 Å), 1 Li at 2.67 Å and 6 Ir at 2.95 Å", "Li2": "4 Li (3 at 2.57 and 1 at 2.67 Å), 4 Ir (1 at 2.63 and 3 at 2.65 Å) and 6 Ga (3 at 2.90 and 3 at 2.98 Å)", "Li3": "5 Ga (1 at 2.50 and 4 at 2.56 Å) and 3 Li at 2.57 Å", "Ir1": "7 Ga (3 at 2.55, 1 at 2.61 and 3 at 2.67 Å) and 4 Li (1 at 2.63 and 3 at 2.95 Å)", "Ir2": "5 Ga (3 at 2.54, 1 at 2.57 and 1 at 2.59 Å) and 6 Li (3 at 2.65 and 3 at 2.95 Å)", "Ga1": "7 Li (1 at 2.50, 3 at 2.63 and 3 at 2.98 Å) and 4 Ir (3 at 2.54 and 1 at 2.61 Å)", "Ga2": "4 Ir (3 at 2.55 and 1 at 2.57 Å), 4 Li (1 at 2.56 and 3 at 2.61 Å) and 6 Ga (3 at 3.03 and 3 at 3.09 Å)", "Ga3": "7 Li (3 at 2.56, 1 at 2.72 and 3 at 2.90 Å), 4 Ir (1 at 2.59 and 3 at 2.67 Å) and 3 Ga at 3.03 Å"}, "lowest_mixture_of_other_formulas": [{"formula": "Li2IrGa2", "space_group": "R-3m", "share_of_atoms": 0.556, "formation_energy_eV_per_atom": -0.531, "structure_is_by_analogy": true}, {"formula": "Li5Ir3Ga4", "space_group": "P3m1", "share_of_atoms": 0.333, "formation_energy_eV_per_atom": -0.504, "structure_is_from": "our own calculations"}, {"formula": "LiIr4Ga3", "space_group": "I4/mmm", "share_of_atoms": 0.111, "formation_energy_eV_per_atom": -0.491, "structure_is_by_analogy": true}], "energy_above_that_mixture_meV_per_atom": -15}, "notes_on_the_results": {"notes": ["The relaxed crystal is itself among the listed phases, one built by analogy with a form of Li₃Pt₂Ga₃.", "No lower state came from starting with parallel or opposed spins."]}, "run_times": {"relaxation_and_ground_state": ["The learned potential PET-MAD, first guess at the structure, which DFT may not use (8 atoms): 10 s on 4 vCPUs (Intel Xeon).", "Our DFT code, r²SCAN single point, 9 runs: from 11 s (8 atoms, 338 k-points, light settings) to 28 s (16 atoms, 169 k-points, spin-polarised, light settings) on 4 vCPUs (Intel Xeon), summing to 2.9 min.", "Our DFT code, r²SCAN single point, 2 runs (16 atoms, 196 k-points, spin-polarised, light settings): 14 to 22 s each on 16 vCPUs (Intel Xeon).", "Our DFT code, r²SCAN relaxation (8 atoms, 392 k-points, 5 steps): 22 s on 4 vCPUs (Intel Xeon).", "Our DFT code, r²SCAN relaxation (8 atoms, 864 k-points, 4 steps): 18 s on 16 vCPUs (Intel Xeon).", "Our DFT code, r²SCAN single point with band energies (8 atoms, 500 k-points, bands at 213 k-points): 17 s on 16 vCPUs (Intel Xeon).", "Our DFT code, r²SCAN single point with density of states (8 atoms, 196 k-points, 1,568-point k-mesh for the density of states): 27 s on 4 vCPUs (Intel Xeon).", "Our DFT code, r²SCAN+SOC single point with density of states (8 atoms, 196 k-points, 1,568-point k-mesh for the density of states): 23 s on 16 vCPUs (Intel Xeon).", "Together these used 41 vCPU-minutes."]}}